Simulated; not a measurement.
{"formula": "U3Ni4Si4", "space_group": "Immm", "property": "a calculation that gave no result", "of": {"calculation": "the Boltzmann equation for a magnet"}, "method": {"name": "An attempt at harmonic phonons and their coupling to each spin's electrons by linear response in PBEsol, without spin–orbit coupling, and then at the Boltzmann equation", "program": "dft"}, "notes": ["The remaining notes are on the crystal's structure and ground state.", "A partly filled 5f shell has several states in r²SCAN, and a calculation can end in one that is up to 0.1 eV per atom above the lowest, with another gap and another ranking of the magnetic orders. In our tests, r²SCAN's volumes for metals with moments on uranium ran from 4% too small to 7% too large.", "DFT can miss strong correlation in the 5f bands of uranium, so the real states at the Fermi level may be quite different.", "r²SCAN can give a metal moments that are too large, or that the real one lacks, and can choose the wrong order."], "caution": "The crystal's structure or ground state is in some doubt; see the notes after the results.", "structure": {"cell": {"a": 3.981, "b": 3.995, "c": 22.959}, "sites": [["U", "2a", 0, 0, 0], ["U", "4j", 0.5, 0, 0.3497], ["Ni", "4i", 0, 0, 0.2493], ["Ni", "4j", 0.5, 0, 0.0978], ["Si", "4i", 0, 0, 0.4485], ["Si", "4j", 0.5, 0, 0.1979]], "relaxed_in": "r²SCAN", "starting_structure": "a calculated one from the Materials Project"}, "ground_state": {"method": "r²SCAN", "program": "dft", "energy_above_hull_meV_per_atom": 36, "magnetic_order": "antiferromagnetic"}, "notes_on_the_results": {"notes": ["It was stopped before it finished.", "The remaining notes are on the crystal's structure and ground state.", "The ground state's moments on uranium are the spins alone, without the orbital moments that spin–orbit coupling brings. The real moments on uranium, and their order, may be quite different, and in many such metals they vanish.", "In its magnetic order, a distortion shifts atoms by up to 0.06 Å, which is averaged out in the structure that is given."]}, "run_times": {"this_calculation": ["PBEsol single point (22 atoms, 36 k-points, spin-polarised): 40 s on 4 vCPUs (Intel Xeon).", "PBEsol single point (22 atoms, 315 k-points, spin-polarised): 85 s on 16 vCPUs (AMD EPYC).", "PBEsol relaxation (22 atoms, 120 k-points, spin-polarised, 16 steps): 4.0 min on 16 vCPUs (AMD EPYC).", "PBEsol DFPT electron–phonon coupling with its ground state and Boltzmann resistivity, unfinished (22 atoms, 162 k-points, 6-point q-mesh, spin-polarised): 20 h on 60 vCPUs (Intel Xeon).", "Together these used 1202 vCPU-hours."]}}